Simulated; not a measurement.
{"formula": "TeSe5", "space_group": "C2", "property": "point defect", "of": {"defect": "Se vacancy", "site": ["Se", "4c", 0.1146, 0.6126, 0.3391]}, "method": {"name": "DD-RSH-CAM supercell at one k-point, with the atoms held where r²SCAN+rVV10 left them after a search in PBEsol, and corrected for its size", "program": "VASP 6.6.1, with our DFT code for the band gap and the permittivities, and pydefect 0.10.1 for the correction", "known_error": "Seven anion vacancies' levels were 0.2 eV from measured ones on average."}, "notes": ["The remaining notes are on the crystal's structure and ground state.", "Without spin–orbit coupling, a narrow gap in r²SCAN+rVV10 of a compound of Sb, Te, Hg or Tl can be too wide as well as too narrow."], "caution": "Some of these results are doubtful; see the notes after them.", "structure": {"cell": {"a": 7.542, "b": 4.278, "c": 10.382, "beta": 90.66}, "sites": [["Te", "2a", 0, 0, 0], ["Se", "2b", 0, 0.9516, 0.5], ["Se", "4c", 0.1146, 0.6126, 0.3391], ["Se", "4c", 0.1149, 0.6164, 0.824]], "relaxed_in": "r²SCAN+rVV10", "starting_structure": "a calculated one, made by putting other elements into a structure from the Materials Project or the Crystallography Open Database and relaxing it with the learned potential PET-OMat"}, "values": {"host_band_gap_eV": 1.35, "stable_charges": null, "transition_levels": [{"charges": "+2/+1", "above_valence_band_eV": 0.28, "below_conduction_band_eV": 1.07}, {"charges": "+1/-1", "above_valence_band_eV": null, "below_conduction_band_eV": null}, {"charges": "-1/-2", "above_valence_band_eV": 0.85, "below_conduction_band_eV": 0.5}]}, "ground_state": {"method": "r²SCAN+rVV10", "program": "our DFT code", "energy_above_hull_meV_per_atom": 1, "magnetic_order": "none"}, "notes_on_the_results": {"notes": ["Charges from +2 to −2 were calculated, in a supercell of 48 atoms whose images lie 11.4 Å apart. There, at one mean-value k-point, away from Γ, VASP relaxed 17 defect structures with PBEsol, and then, with r²SCAN+rVV10, the best at each charge that the defect held. A relaxation stops, often at its first step in the second functional, once it is predicted to gain under 4 meV more in the first or 8 meV in the second, and that gain is counted. One that runs out of steps may have up to 50 meV left. The size correction (after Kumagai and Oba) uses a static permittivity of 12.1 to 19.0 by axis. Of three sites it is on the one that is lowest at a charge of 0, by 0.06 and 0.16 eV in PBEsol. Its other charges were started only there, and on another site its levels may differ. Of the five sites that Se has, only three were calculated.", "VASP then ran DD-RSH-CAM on five of the defect's structures and on the perfect cell, with the atoms held. Those are the states that were stable in r²SCAN or might become so, and the hybrid hasn't tested any other charge. The valence-band top is the perfect cell's highest level, moved by r²SCAN's step from its k-point to the true top, and the gap of 1.3 eV is DD-RSH-CAM's by our DFT code. These values leave out spin–orbit coupling, which narrows the ground state's gap by 0.03 eV. DD-RSH-CAM's share of exact exchange falls from 100% at short range to 8% at long range, which is the inverse of the crystal's electronic permittivity, and is half way between at 0.4 Å.", "At a charge of 0 it was run only without spin, between two states that have spin. So a lower state there may have been missed, and the level that skips it isn't settled.", "As the Fermi level rises through the gap, the defect's charge seems to go from +2 to +1, then −1, then −2. (+2/+1) lies 0.28 eV above the valence-band top and 1.07 eV below the conduction-band bottom. (+1/−1) isn't settled, and came out 0.65 eV above the valence-band top and 0.70 eV below the conduction-band bottom. It takes more than one electron at once, but there the charge 0 lies 0.05 eV higher, so near that a negative U isn't shown. (−1/−2) lies 0.85 eV above the valence-band top and 0.50 eV below the conduction-band bottom.", "Counting from the valence-band top, the study from r²SCAN+rVV10's energies, in HSE06's gap of 1.4 eV, has (+2/+1) at 0.17 eV; (+1/−1) at 0.48 eV; (−1/−2) at 0.76 eV. That puts (+2/+1) 1.21 eV, (+1/−1) 0.90 eV and (−1/−2) 0.62 eV below HSE06's conduction-band bottom.", "At a charge of −1, with one unpaired electron and 68% of the atoms' spin on two Se, its 2 nearest Se (at first 2.38 to 2.41 Å away) move about 0.25 Å inwards. At a charge of +1, with one unpaired electron and 57% of the atoms' spin on one Se, its 2 nearest Se (at first 2.38 to 2.41 Å away) move by up to 0.8 Å outwards and 0.1 Å inwards. At a charge of −2, its 2 nearest Se (at first 2.38 to 2.41 Å away) move about 0.5 Å inwards, and two Se have formed a bond of 2.79 Å. At a charge of +2, its 2 nearest Se (at first 2.38 to 2.41 Å away) move about 0.8 Å outwards, and two Se have formed a bond of 2.42 Å.", "That near the valence-band top, and at so high a charge, (+2/+1) may not lie in the gap at all, given the error of the correction for the cell's size.", "The remaining notes are on the crystal's structure and ground state.", "The crystal's relaxation began in space group P1 with 6 atoms in the primitive cell, and ended within 0.03 Å of the higher symmetry of space group C2."]}, "run_times": {"this_property": ["Our DFT code, r²SCAN DFPT permittivity and Born charges with their ground state (6 atoms, 168 k-points, 1,014-point k-mesh for the density and further k-points of its own for the field's response): 3.9 min on 16 vCPUs (AMD EPYC).", "Our DFT code, RPA@r²SCAN dielectric matrix at one q-point with its ground state (6 atoms, 4 k-points, 699 empty bands, 150 eV screening cutoff): 11 s on 16 vCPUs (AMD EPYC).", "Our DFT code, DD-RSH-CAM single point (6 atoms, 96 k-points): 2.1 min on 16 vCPUs (AMD EPYC).", "Our DFT code, DD-RSH-CAM's screened stand-in single point with band energies (6 atoms, 96 k-points, bands at 6 k-points): 3.8 min on 16 vCPUs (AMD EPYC).", "Our DFT code, r²SCAN single point, 2 runs (6 atoms): 14 s (60 k-points) and 28 s (252 k-points) on 4 vCPUs (Intel Xeon).", "Our DFT code, r²SCAN single point with band energies, 5 runs (6 atoms): from 8 s (60 k-points, bands at 15 k-points) to 53 s (60 k-points, bands at 166 k-points) on 4 vCPUs, summing to 2.1 min.", "Our DFT code, HSE06 single point with band energies (6 atoms, 96 k-points, bands at 7 k-points): 2.3 min on 16 vCPUs (Intel Xeon).", "Our DFT code, r²SCAN DFPT Γ-point phonons, permittivity and Born charges with their ground state (6 atoms, 168 k-points, 1,014-point k-mesh for the density and further k-points of its own for the field's response): 5.0 min on 16 vCPUs (Intel Xeon).", "pydefect, finite-size charge corrections, 20 runs: 2 to 3 s each on 4 vCPUs, summing to 42 s.", "Its runs, timed or not, include those on the perfect crystal, and the semilocal search for the defect's structures."]}}